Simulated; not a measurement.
{"material": "ZrPd₃ on c-BN(001)", "family": "contacts to nitride semiconductors", "design": {"semiconductor": "c-BN", "face": "(001)", "contact": "ZrPd3"}, "name": "ZrPd₃ on c-BN(001)", "semiconductor": "c-BN", "semiconductor_face": "(001)", "contact": "ZrPd3", "contact_structure": "relaxed from COD 1523504", "contact_space_group": "P6_3/mmc", "spin": "none, so any magnetic order is left out", "terminating_element": null, "segregated_element": null, "method": "Periodic cells of alternating semiconductor and contact, each with two interfaces and its own orientation of the contact, which takes the strain. The learned potential PET-MAD chose each cell's endings and arrangement. Our DFT code then relaxed all but the semiconductor's middle in r²SCAN (PAW, 480 eV). A barrier joins r²SCAN's Fermi level to the bulk's HSE06 band edges through the electrostatic potential in that middle, with spin–orbit coupling in the valence edge. It and the interface energy are means of the cell's two interfaces. The interface energy is against the bulk semiconductor and the strained contact, whose strain energy is the learned potential's, at the chemical potentials given, which are in the middle of any range that is left free, and against the pure element for any added atoms. That with no reservoir has each cell at the potentials that favour it least, of those that the two crystals allow. A relaxation has settled once its forces are under 0.12 eV/Å and the next step promises under 0.03 eV, or once they are under 0.35 eV/Å and two steps have gained under 0.03 eV.", "check_against_measurements": {"summary": "This method failed its comparison with measurements on such contacts. Against published electron barriers of 13 contacts on GaN and AlN, it was 1.16 eV off (root mean square), though studies of n-type and p-type layers differ by more than that among themselves. Within one study, the difference between two contacts was 1.00 eV off, which is worse than the 0.42 eV of predicting none. AlGaN₂, BN, most compounds and interface energies are unchecked. That comparison came before the search was made to favour stoichiometric faces, and a rerun of most of its cases was still worse than predicting none. The calculated gaps of GaN and AlN are 3.15 and 5.61 eV, against a measured 3.43 (Liu et al., MRS Proceedings) and 6.02 (Physical Review B 82, 075208, 2010). So these values are this method's, and aren't known to be a real contact's.", "properties": {}}, "notes": ["with one cell, the barrier is that of the arrangement found, and another search could give a different one", "every interface is clean and at 0 K; the search lets the outer 3 to 4 Å of each crystal mix, which for a reactive metal can take up most or all of the contact, as that may be only 11 Å thick", "the search is short and can miss the lowest arrangement, and the barriers have no image lowering or band bending", "the k-mesh is shifted to leave out the zone's centre, so states at a band's very edge aren't sampled; a negative barrier means that the Fermi level lies in the band, and its size is rough", "VASP supplied the band edges' small steps from the k-mesh to the true extrema, and the spin–orbit shift", "in choosing the cells, any more or less N than a stoichiometric face has was priced at whichever end of the semiconductor's range of chemical potentials favours it least"], "electron_barrier_eV": 3.63, "hole_barrier_eV": 2.15, "hse06_band_gap_eV": 5.78, "interface_energy_J_per_m2": 4.13, "interface_energy_with_no_reservoir_J_per_m2": 4.31, "values_are": "means over the cells", "cells_without_a_result": 0, "barrier_standard_error_eV": 0.27, "barrier_standard_error_is": "from the 0.27 eV by which such a contact's cells usually scatter", "chemical_potentials_against_the_elements_eV": {"B": -1.32, "N": -1.32, "Zr": -1.72, "Pd": -0.57}, "cells": [{"contact_face": "(10-10)", "contact_strains_percent": [6.4, -6.2], "area_angstrom2": 52.2, "formula": "B72N72Pd37Zr13", "electron_barrier_eV": 3.63, "hole_barrier_eV": 2.15, "interface_energy_J_per_m2": 4.13, "k_mesh": [6, 4, 1], "largest_force_eV_per_angstrom": 0.253, "relaxation_settled": true, "thickest_mixed_layer_angstrom": 0.0, "contact_atoms": 50, "contact_atoms_over_3.6_angstrom_from_the_semiconductors": 33, "structure_from_the_learned_potential": {"lattice_angstrom": [[2.555, 5.11, 0.0], [-7.665, 5.11, 0.0], [-3.197, 1.521, 32.614]], "species": ["Zr", "Pd", "Pd", "Pd", "Pd", "Pd", "Zr", "Pd", "Zr", "B", "B", "B", "B", "N", "N", "N", "N", "N", "N", "N", "N", "B", "B", "B", "B", "B", "B", "B", "B", "N", "N", "N", "N", "N", "N", "N", "N", "B", "B", "B", "B", "B", "B", "B", "B", "N", "N", "N", "N", "N", "N", "N", "N", "B", "B", "B", "B", "B", "B", "B", "B", "N", "N", "N", "N", "N", "N", "N", "N", "B", "B", "B", "B", "B", "B", "B", "B", "N", "N", "N", "N", "N", "N", "N", "N", "B", "B", "B", "B", "B", "B", "B", "B", "N", "N", "N", "N", "N", "N", "N", "N", "B", "B", "B", "B", "B", "B", "B", "B", "N", "N", "N", "N", "N", "N", "N", "N", "B", "B", "B", "B", "B", "B", "B", "B", "N", "N", "N", "N", "N", "N", "N", "N", "B", "B", "B", "B", "B", "B", "B", "B", "N", "N", "N", "N", "N", "N", "N", "N", "B", "B", "B", "B", "Zr", "Zr", "Pd", "Pd", "Pd", "Pd", "Pd", "Pd", "Pd", "Pd", "Zr", "Pd", "Pd", "Zr", "Pd", "Zr", "Pd", "Pd", "Pd", "Zr", "Pd", "Pd", "Pd", "Pd", "Pd", "Pd", "Zr", "Pd", "Pd", "Zr", "Pd", "Zr", "Pd", "Pd", "Pd", "Zr", "Pd", "Pd", "Pd", "Pd", "Pd"], "cartesian_positions_angstrom": [[-1.418, 5.462, -12.14], [-2.504, 2.816, -11.866], [-5.958, 6.503, -11.41], [-4.709, 9.054, -10.88], [-3.378, 6.69, -10.774], [0.13, 3.769, -10.646], [-4.136, 3.879, -9.959], [-0.766, 6.323, -9.771], [-0.091, 1.224, -9.46], [-4.032, 8.942, -8.927], [1.3, 3.819, -8.916], [-1.042, 3.812, -8.886], [-3.791, 6.411, -8.864], [-3.831, 2.647, -8.176], [-1.249, 2.585, -8.128], [-3.85, 5.192, -8.132], [-6.435, 5.043, -8.101], [-3.866, 7.676, -8.119], [-1.249, 5.034, -8.13], [1.252, 2.569, -8.098], [1.325, 5.044, -8.072], [-2.569, 2.572, -7.294], [-2.505, 7.673, -7.254], [-2.532, 5.109, -7.248], [-5.129, 5.121, -7.228], [0.028, 5.127, -7.223], [-5.154, 7.643, -7.186], [0.004, 2.572, -7.167], [-5.117, 10.179, -7.146], [-2.546, 6.395, -6.346], [-0.002, 6.403, -6.347], [-2.563, 3.838, -6.328], [-5.104, 3.826, -6.327], [-5.13, 6.38, -6.306], [-0.007, 1.27, -6.288], [0.001, 3.843, -6.286], [-5.113, 8.916, -6.265], [-3.828, 6.392, -5.421], [-1.273, 6.398, -5.436], [-3.829, 3.834, -5.421], [-1.285, 3.842, -5.412], [-1.293, 1.285, -5.411], [-3.822, 8.933, -5.4], [-6.396, 6.378, -5.394], [1.27, 3.832, -5.385], [-3.825, 7.662, -4.512], [-1.281, 5.124, -4.522], [-3.831, 2.554, -4.52], [-3.833, 5.114, -4.521], [-6.386, 5.106, -4.505], [-1.292, 2.558, -4.512], [1.272, 5.114, -4.507], [1.28, 2.548, -4.5], [-5.104, 7.662, -3.598], [-0.001, -0.0, -3.605], [-2.555, 5.117, -3.609], [-2.548, 7.66, -3.607], [-5.109, 5.11, -3.604], [-0.005, 2.556, -3.608], [-0.006, 5.115, -3.608], [-2.562, 2.553, -3.608], [-5.11, 8.942, -2.71], [0.0, 1.278, -2.71], [-2.555, 6.387, -2.71], [-5.11, 3.832, -2.71], [-5.11, 6.387, -2.71], [0.0, 3.832, -2.71], [0.0, 6.387, -2.71], [-2.555, 3.832, -2.71], [-3.832, 6.387, -1.807], [-3.832, 8.942, -1.807], [-1.278, 3.832, -1.807], [-1.278, 6.387, -1.807], [-3.832, 3.832, -1.807], [-6.387, 6.387, -1.807], [1.278, 3.832, -1.807], [-1.278, 1.278, -1.807], [-3.832, 7.665, -0.903], [-6.387, 5.11, -0.903], [-1.278, 5.11, -0.903], [-1.278, 7.665, -0.903], [-3.832, 5.11, -0.903], [-6.387, 7.665, -0.903], [1.278, 5.11, -0.903], [-1.278, 2.555, -0.903], [-2.555, 5.11, 0.0], [-2.555, 7.665, 0.0], [0.0, 2.555, 0.0], [0.0, 5.11, 0.0], [-2.555, 2.555, 0.0], [-5.11, 5.11, 0.0], [-5.11, 7.665, 0.0], [0.0, 0.0, 0.0], [-2.555, 6.387, 0.903], [-5.11, 3.832, 0.903], [0.0, 3.832, 0.903], [0.0, 6.387, 0.903], [-2.555, 3.832, 0.903], [-5.11, 6.387, 0.903], [-5.11, 8.942, 0.903], [0.0, 1.278, 0.903], [-1.278, 3.832, 1.807], [-1.278, 6.387, 1.807], [-6.387, 6.387, 1.807], [1.278, 3.832, 1.807], [-1.278, 1.278, 1.807], [-3.832, 3.832, 1.807], [-3.832, 6.387, 1.807], [-3.832, 8.942, 1.807], [-1.278, 5.11, 2.71], [-1.278, 7.665, 2.71], [-6.387, 7.665, 2.71], [1.278, 5.11, 2.71], [-1.278, 2.555, 2.71], [-3.832, 5.11, 2.71], [-3.832, 7.665, 2.71], [-6.387, 5.11, 2.71], [-0.001, 2.55, 3.616], [-0.007, 5.101, 3.618], [-5.101, 5.1, 3.6], [-5.111, 7.666, 3.606], [-0.007, 0.003, 3.605], [-2.557, 2.554, 3.606], [-2.546, 5.115, 3.619], [-2.548, 7.668, 3.614], [-5.092, 6.37, 4.498], [-5.127, 8.953, 4.497], [-5.103, 3.834, 4.504], [-2.529, 3.833, 4.51], [-0.001, 1.273, 4.507], [-0.032, 6.386, 4.502], [-0.003, 3.822, 4.532], [-2.553, 6.399, 4.534], [-6.339, 6.333, 5.387], [-3.868, 8.973, 5.387], [-3.802, 3.823, 5.392], [-1.331, 1.278, 5.389], [-1.251, 3.793, 5.441], [-3.815, 6.381, 5.437], [1.268, 3.834, 5.451], [-1.299, 6.427, 5.453], [-3.883, 7.705, 6.287], [-6.382, 5.081, 6.286], [-6.324, 7.634, 6.313], [-1.323, 2.528, 6.318], [-3.756, 5.087, 6.316], [1.187, 5.13, 6.326], [-3.792, 2.596, 6.349], [-1.286, 5.14, 6.427], [-5.098, 7.567, 7.06], [-2.577, 4.979, 7.156], [-2.544, 2.575, 7.174], [0.016, 5.143, 7.223], [0.088, 1.224, 7.537], [-5.205, 3.807, 7.678], [-4.492, 6.344, 8.608], [-2.064, 1.476, 8.947], [-2.804, 4.09, 9.02], [-0.168, 3.97, 8.987], [-5.242, 9.242, 9.607], [-1.998, 6.749, 9.736], [0.9, 1.637, 10.055], [-5.198, 4.396, 10.704], [-4.256, 7.198, 11.019], [-1.159, 2.853, 11.354], [0.147, 5.327, 11.375], [-3.661, 2.58, 12.156], [-2.599, 5.167, 12.026], [0.201, 0.389, 12.302], [1.374, 3.044, 12.456], [-3.614, 8.323, 13.334], [-4.935, 5.777, 13.294], [-0.694, 4.273, 13.836], [-1.834, 1.607, 13.928], [-3.279, 4.023, 14.623], [-1.944, 6.558, 14.596], [0.703, 1.778, 14.83], [1.939, 4.315, 14.837], [-4.369, 6.986, 15.736], [-5.733, 4.537, 15.706], [-1.313, 2.95, 16.356], [-0.042, 5.548, 16.349], [-2.577, 5.435, 17.272], [-3.944, 2.852, 17.071], [1.282, 3.048, 17.324], [-0.048, 0.51, 17.23], [-5.155, 5.587, 18.138], [-3.806, 8.231, 18.202], [-2.059, 1.739, 18.823], [-0.668, 4.293, 18.928], [-1.972, 6.766, 19.812], [-3.301, 4.153, 19.528], [1.923, 4.406, 19.693], [0.513, 1.724, 19.645]]}, "structure_relaxed_in_r2scan": {"lattice_angstrom": [[2.555, 5.11, 0.0], [-7.665, 5.11, 0.0], [-3.06, 1.485, 32.577]], "species": ["Zr", "Pd", "Pd", "Pd", "Pd", "Pd", "Zr", "Pd", "Zr", "B", "B", "B", "B", "N", "N", "N", "N", "N", "N", "N", "N", "B", "B", "B", "B", "B", "B", "B", "B", "N", "N", "N", "N", "N", "N", "N", "N", "B", "B", "B", "B", "B", "B", "B", "B", "N", "N", "N", "N", "N", "N", "N", "N", "B", "B", "B", "B", "B", "B", "B", "B", "N", "N", "N", "N", "N", "N", "N", "N", "B", "B", "B", "B", "B", "B", "B", "B", "N", "N", "N", "N", "N", "N", "N", "N", "B", "B", "B", "B", "B", "B", "B", "B", "N", "N", "N", "N", "N", "N", "N", "N", "B", "B", "B", "B", "B", "B", "B", "B", "N", "N", "N", "N", "N", "N", "N", "N", "B", "B", "B", "B", "B", "B", "B", "B", "N", "N", "N", "N", "N", "N", "N", "N", "B", "B", "B", "B", "B", "B", "B", "B", "N", "N", "N", "N", "N", "N", "N", "N", "B", "B", "B", "B", "Zr", "Zr", "Pd", "Pd", "Pd", "Pd", "Pd", "Pd", "Pd", "Pd", "Zr", "Pd", "Pd", "Zr", "Pd", "Zr", "Pd", "Pd", "Pd", "Zr", "Pd", "Pd", "Pd", "Pd", "Pd", "Pd", "Zr", "Pd", "Pd", "Zr", "Pd", "Zr", "Pd", "Pd", "Pd", "Zr", "Pd", "Pd", "Pd", "Pd", "Pd"], "cartesian_positions_angstrom": [[-1.553, 5.457, -12.192], [-2.676, 2.808, -11.881], [-6.083, 6.582, -11.46], [-4.776, 9.078, -10.901], [-3.522, 6.684, -10.803], [0.064, 3.824, -10.67], [-4.174, 3.922, -9.949], [-0.938, 6.299, -9.72], [-0.019, 1.25, -9.396], [-4.06, 8.947, -8.949], [1.311, 3.834, -8.938], [-1.013, 3.817, -8.872], [-3.815, 6.416, -8.88], [-3.839, 2.647, -8.199], [-1.249, 2.59, -8.127], [-3.839, 5.205, -8.127], [-6.421, 5.035, -8.116], [-3.878, 7.68, -8.125], [-1.252, 5.01, -8.107], [1.266, 2.584, -8.101], [1.309, 5.059, -8.081], [-2.565, 2.573, -7.307], [-2.511, 7.685, -7.263], [-2.541, 5.106, -7.243], [-5.132, 5.114, -7.24], [0.034, 5.126, -7.226], [-5.163, 7.642, -7.194], [0.018, 2.584, -7.176], [-5.126, 10.182, -7.164], [-2.543, 6.397, -6.344], [0.0, 6.403, -6.348], [-2.562, 3.838, -6.336], [-5.106, 3.839, -6.332], [-5.128, 6.38, -6.317], [0.005, 1.276, -6.3], [0.007, 3.845, -6.278], [-5.114, 8.922, -6.278], [-3.828, 6.383, -5.427], [-1.272, 6.394, -5.433], [-3.829, 3.837, -5.432], [-1.284, 3.841, -5.418], [-1.282, 1.287, -5.423], [-3.828, 8.925, -5.41], [-6.393, 6.382, -5.4], [1.275, 3.831, -5.388], [-3.823, 7.655, -4.511], [-1.28, 5.117, -4.517], [-3.827, 2.559, -4.522], [-3.829, 5.11, -4.52], [-6.381, 5.102, -4.51], [-1.286, 2.558, -4.515], [1.276, 5.116, -4.507], [1.274, 2.552, -4.497], [-5.107, 7.662, -3.612], [0.003, 0.002, -3.613], [-2.554, 5.11, -3.62], [-2.548, 7.663, -3.619], [-5.105, 5.108, -3.616], [-0.007, 2.553, -3.611], [-0.003, 5.112, -3.615], [-2.556, 2.559, -3.615], [-5.11, 8.942, -2.71], [0.0, 1.278, -2.71], [-2.555, 6.387, -2.71], [-5.11, 3.832, -2.71], [-5.11, 6.387, -2.71], [0.0, 3.832, -2.71], [0.0, 6.387, -2.71], [-2.555, 3.832, -2.71], [-3.832, 6.387, -1.807], [-3.832, 8.942, -1.807], [-1.278, 3.832, -1.807], [-1.278, 6.387, -1.807], [-3.832, 3.832, -1.807], [-6.387, 6.387, -1.807], [1.278, 3.832, -1.807], [-1.278, 1.278, -1.807], [-3.832, 7.665, -0.903], [-6.387, 5.11, -0.903], [-1.278, 5.11, -0.903], [-1.278, 7.665, -0.903], [-3.832, 5.11, -0.903], [-6.387, 7.665, -0.903], [1.278, 5.11, -0.903], [-1.278, 2.555, -0.903], [-2.555, 5.11, 0.0], [-2.555, 7.665, 0.0], [0.0, 2.555, 0.0], [0.0, 5.11, 0.0], [-2.555, 2.555, 0.0], [-5.11, 5.11, 0.0], [-5.11, 7.665, 0.0], [0.0, 0.0, 0.0], [-2.555, 6.387, 0.903], [-5.11, 3.832, 0.903], [0.0, 3.832, 0.903], [0.0, 6.387, 0.903], [-2.555, 3.832, 0.903], [-5.11, 6.387, 0.903], [-5.11, 8.942, 0.903], [0.0, 1.278, 0.903], [-1.278, 3.832, 1.807], [-1.278, 6.387, 1.807], [-6.387, 6.387, 1.807], [1.278, 3.832, 1.807], [-1.278, 1.278, 1.807], [-3.832, 3.832, 1.807], [-3.832, 6.387, 1.807], [-3.832, 8.942, 1.807], [-1.278, 5.11, 2.71], [-1.278, 7.665, 2.71], [-6.387, 7.665, 2.71], [1.278, 5.11, 2.71], [-1.278, 2.555, 2.71], [-3.832, 5.11, 2.71], [-3.832, 7.665, 2.71], [-6.387, 5.11, 2.71], [-0.001, 2.548, 3.618], [-0.01, 5.109, 3.612], [-5.099, 5.1, 3.604], [-5.109, 7.664, 3.61], [-0.008, 0.003, 3.61], [-2.557, 2.555, 3.602], [-2.546, 5.113, 3.613], [-2.554, 7.669, 3.614], [-5.081, 6.371, 4.495], [-5.133, 8.951, 4.502], [-5.105, 3.829, 4.504], [-2.536, 3.838, 4.502], [-0.003, 1.275, 4.513], [-0.03, 6.387, 4.498], [-0.005, 3.824, 4.53], [-2.546, 6.397, 4.532], [-6.318, 6.349, 5.387], [-3.871, 8.971, 5.39], [-3.802, 3.817, 5.391], [-1.34, 1.278, 5.385], [-1.26, 3.796, 5.431], [-3.818, 6.382, 5.436], [1.267, 3.836, 5.449], [-1.293, 6.417, 5.455], [-3.885, 7.69, 6.294], [-6.369, 5.09, 6.295], [-6.324, 7.635, 6.307], [-1.33, 2.541, 6.301], [-3.751, 5.092, 6.317], [1.186, 5.122, 6.306], [-3.786, 2.576, 6.342], [-1.276, 5.121, 6.402], [-5.103, 7.684, 7.12], [-2.57, 4.953, 7.152], [-2.543, 2.594, 7.192], [0.03, 5.122, 7.231], [0.069, 1.234, 7.486], [-5.191, 3.768, 7.623], [-4.456, 6.254, 8.58], [-2.097, 1.438, 8.94], [-2.764, 4.08, 9.024], [-0.092, 3.97, 9.01], [-5.136, 8.969, 9.206], [-1.996, 6.723, 9.8], [0.837, 1.53, 10.002], [-5.292, 4.347, 10.65], [-4.332, 7.126, 10.979], [-1.22, 2.845, 11.347], [0.064, 5.313, 11.408], [-3.718, 2.636, 12.174], [-2.63, 5.208, 12.054], [0.116, 0.351, 12.284], [1.308, 2.987, 12.399], [-3.699, 8.222, 13.289], [-5.015, 5.694, 13.244], [-0.713, 4.224, 13.836], [-1.874, 1.594, 13.897], [-3.287, 4.05, 14.617], [-1.955, 6.581, 14.597], [0.655, 1.718, 14.782], [1.906, 4.259, 14.784], [-4.424, 6.917, 15.657], [-5.768, 4.442, 15.656], [-1.336, 2.912, 16.317], [-0.055, 5.517, 16.31], [-2.597, 5.392, 17.214], [-3.955, 2.827, 17.042], [1.268, 3.029, 17.269], [-0.067, 0.472, 17.181], [-5.171, 5.561, 18.089], [-3.828, 8.229, 18.129], [-2.065, 1.712, 18.803], [-0.675, 4.274, 18.865], [-2.013, 6.695, 19.657], [-3.336, 4.111, 19.486], [1.904, 4.416, 19.654], [0.521, 1.708, 19.572]]}}], "notes_on_the_results": {"notes": ["the search could add or remove atoms at the chemical potentials given, as if from a reservoir, and the interface energy includes what that gained; had the two crystals been their only source, with pure elements left over, the same cells would give 4.31 J/m², or less if those elements reacted in turn"]}, "run_times": ["structure search with the learned potential PET-MAD (194 atoms): 984 s on 16 vCPUs (AMD EPYC).", "r²SCAN relaxation in our DFT code (194 atoms): 243 s on 16 vCPUs (AMD EPYC).", "r²SCAN single point in our DFT code (194 atoms): 1,233 s on 16 vCPUs (Intel Xeon)."]}